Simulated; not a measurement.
{"formula": "Ge", "space_group": "Fd-3m", "property": "a dopant's or impurity's charge states, levels and formation energy", "of": {"defect": "Cl on Ge's site"}, "series": ["Guests on Ge's site in Ge (Fd-3m)", "Cl on Ge's site in different crystals"], "results": {"r²SCAN": {"method": {"name": "r²SCAN supercell at one k-point, searched from several starting structures in PBEsol, corrected for its size, and set against HSE06's band edges, with the energies of the states that are stable or nearly so from a larger supercell of 128 atoms at four k-points", "program": "VASP 6.6.1 for the supercells and the alignment of the band edges, and our DFT code for the host's permittivities, gap in HSE06 and competing phases, with our own scripts for the search, the relaxations and the size correction", "known_error": "As it's run here, against 16 measured levels of s and p elements on a site (12 in Si or Ge), this method was 0.09 eV off on average, or 7% of the gap (34% at worst), where guessing mid-gap is 31% off. That passed our mark. It gave no value for 2 more. For impurities of all sorts it missed our pass mark in Ge, since it lacked over a fifth of the levels and it often mistook the change from one guest to another: 29 levels were 24% of the gap off on average, and mostly too high. The tests of the method as it's run here weren't blind: the calculation, and our rules for which values count, were refined after results on those cases had been seen, though nothing was fitted to them. Formation energies were checked only for 8 interstitial 3d metals in Si, and were 0.43 eV (16%) from measured ones on average, and mostly too low.", "formation_energies": "They are VASP's, all lowered by 0.03 eV, which is our DFT code's difference from it on single points at a charge of 0, each with its own elements. That is because VASP's PAW files here are lighter."}, "values": {"host_band_gap_in_HSE06_eV": 0.76, "stable_charges": [1, 0, -1], "further_charges_may_be_stable": true, "transition_levels": [{"charges": "+1/0", "above_valence_band_eV": 0.25, "below_conduction_band_eV": 0.51}, {"charges": "0/-1", "above_valence_band_eV": 0.43, "below_conduction_band_eV": 0.33}], "formation_energy_with_fermi_level_at_valence_band_top_eV": {"+1": 3.32, "0": 3.57, "-1": 4.01}, "formation_energy_with_fermi_level_in_mid_gap_eV": 3.57, "growth_for_these_energies": {"favours_the_defect": "most", "chemical_potentials_from_elements_at_0_K_eV": {"Cl": -1.37, "Ge": 0.0}, "in_equilibrium_with": ["solid GeCl₄ from the Materials Project"]}, "unpaired_electrons": {"+1": 0, "0": 1, "-1": 0}}, "bader_charges": {"method": "Bader's partition of r²SCAN's density in our DFT code, on VASP's structures and spins, in units of e. They are usually much smaller than formal charges.", "by_the_cell's_charge": {"+1": {"guest": -0.58, "atom_that_it_replaces": 0.0, "nearest_neighbours": [{"element": "Ge", "count": 4, "mean_charge": 0.16, "in_the_perfect_crystal": 0.0}]}, "0": {"guest": -0.59, "atom_that_it_replaces": 0.0, "nearest_neighbours": [{"element": "Ge", "count": 3, "mean_charge": 0.16, "in_the_perfect_crystal": 0.0}]}, "−1": {"guest": -0.66, "atom_that_it_replaces": 0.0, "nearest_neighbours": [{"element": "Ge", "count": 2, "mean_charge": 0.2, "in_the_perfect_crystal": 0.0}]}, "−2": {"guest": -0.66, "atom_that_it_replaces": 0.0, "nearest_neighbours": [{"element": "Ge", "count": 2, "mean_charge": 0.12, "in_the_perfect_crystal": 0.0}]}}}, "second_code": {"method": "Our DFT code repeated the stable states in r²SCAN as single points on VASP's structures and spins, with its own PAW files and its own energies of the elements. It then searched each for a lower electronic state, with the spin free and the atoms held. The structures, the band edges, any change in a larger supercell and any hydrogen-like estimate are taken from the first calculation, so those aren't checked.", "levels_above_valence_band": {"(+1/0)": {"VASP_eV": 0.25, "dft_eV": 0.25, "difference_as_percent_of_the_gap": -1.1}, "(0/−1)": {"VASP_eV": 0.43, "dft_eV": 0.43, "difference_as_percent_of_the_gap": -0.8}}, "formation_energy_from_the_elements_in_mid_gap": {"VASP_eV": 2.24, "dft_eV": 2.21, "difference_as_percent": -1.4}, "search_by_charge": {"+1": "It found no state more than 0.05 eV lower.", "0": "It found no state more than 0.05 eV lower.", "−1": "It found no state more than 0.05 eV lower.", "−2": "It found no state more than 0.05 eV lower."}}, "g0w0": {"method": "Our DFT code ran G₀W₀ from r²SCAN, without spin–orbit coupling, on the host's own cell, with a k-mesh of 4×4×4, and on the defect's closed shells, with the supercell's 54 sites and one k-point. A closed shell's quasiparticle gives the level with the atoms held, and our own code corrects that for the cell's size, taking its charge as a point. VASP's energy of the relaxation that follows is added where an electron leaves, and subtracted where one arrives. A level that takes several electrons at once is the mean of its steps. These levels weren't converged in the cell's size or checked against measurements, and a d or f level can depend strongly on the functional from which G₀W₀ starts.", "host's_gap_eV": 0.74, "levels": {"(+1/0)": {"r²SCAN's_level_as_percent_of_HSE06's_gap": 33, "G₀W₀'s_level_above_its_valence_band_eV": 0.37, "as_percent_of_its_gap": 50, "steps": [{"from_charge": 1, "to_charge": 0, "G₀W₀'s_level_with_the_atoms_held_eV": 0.61, "r²SCAN's_relaxation_energy_eV": 0.17, "change_in_a_larger_supercell_eV": -0.07}]}}}}, "HSE06": {"method": {"name": "HSE06 supercell at one k-point, with the atoms relaxed from where r²SCAN left them after a search in PBEsol, and corrected for its size, with r²SCAN's changes of energy in a larger supercell of 128 atoms at four k-points", "program": "Our DFT code, after the semilocal runs in VASP 6.6.1, with our own scripts for the search, the relaxations and the size correction", "known_error": "As it's run here, against 18 measured levels of s and p elements on a site (13 in Si or Ge), this method was 0.08 eV off on average, or 9% of the gap (36% at worst), and mostly too high, where guessing mid-gap is 32% off. That passed our mark. For impurities of all sorts it missed our pass mark in Ge, since it lacked over a fifth of the levels and it often mistook the change from one guest to another: 30 levels were 24% of the gap off on average, and mostly too high. The tests of the method as it's run here weren't blind: the calculation, and our rules for which values count, were refined after results on those cases had been seen, though nothing was fitted to them."}, "values": {"host_band_gap_eV": 0.76, "stable_charges": [1, 0, -1], "transition_levels": [{"charges": "+1/0", "above_valence_band_eV": 0.28, "below_conduction_band_eV": 0.47}, {"charges": "0/-1", "above_valence_band_eV": 0.43, "below_conduction_band_eV": 0.33}]}}, "DD-RSH-CAM": {"method": {"name": "DD-RSH-CAM supercell at one k-point, with the atoms relaxed from where r²SCAN left them after a search in PBEsol, and corrected for its size, with r²SCAN's changes of energy in a larger supercell of 128 atoms at four k-points", "program": "Our DFT code, after the semilocal runs in VASP 6.6.1, with our own scripts for the search, the relaxations and the size correction", "known_error": "As it's run here, against 16 measured levels of s and p elements on a site (13 in Si or Ge), this method was 0.10 eV off on average, or 10% of the gap (42% at worst), and mostly too high, where guessing mid-gap is 31% off. That passed our mark. It gave no value for 2 more. For impurities of all sorts it missed our pass mark in Ge, since it lacked over a fifth of the levels and it often mistook the change from one guest to another: 30 levels were 23% of the gap off on average, and mostly too high. The tests of the method as it's run here weren't blind: the calculation, and our rules for which values count, were refined after results on those cases had been seen, though nothing was fitted to them."}, "values": {"host_band_gap_eV": 0.71, "stable_charges": [1, 0, -1], "transition_levels": [{"charges": "+1/0", "above_valence_band_eV": 0.21, "below_conduction_band_eV": 0.5}, {"charges": "0/-1", "above_valence_band_eV": 0.29, "below_conduction_band_eV": 0.42}], "capture_of_a_carrier": {"check_of_the_relaxation_energy": {"method": "r²SCAN in VASP, on its own structures, corrected for each cell's size", "in_the_first_supercell_at_one_k_point_eV": 0.88, "in_128_atoms_with_four_k_points_eV": 0.25, "note": "With those four the defect's level is a partly filled band, which can hide a real Jahn–Teller distortion, so that cell's value may itself be too low."}, "doubt": "In r²SCAN a larger supercell with four k-points makes the relaxation energy 72% lower. With those four the defect's level is a partly filled band, which can hide a real Jahn–Teller distortion, so that cell's value may itself be too low. Neither cell's value is known to be right. This capture's own is the first cell's, so it and the distance, Huang–Rhys factor, barrier and emission that go with it can't be trusted. The zero-phonon line doesn't depend on it.", "charge_before": 0, "captures": "electron", "zero_phonon_line_eV": 0.42, "relaxation_energy_eV": 0.91, "mean_phonon_energy_meV": 7, "huang_rhys_factor": null, "classical_barrier_to_nonradiative_capture_eV": null, "emission_peak_if_radiative_eV": null, "emission_width_at_300_K_eV": null}}}}, "agreement": "The functionals r²SCAN, HSE06 and DD-RSH-CAM agree that this defect can turn positive (a donor level) or negative (an acceptor level), and that it is stable at a charge of +1, 0 and −1. A level counts here however deep it is, and needn't dope the crystal. Further charges may be stable in r²SCAN. Of the levels that can be compared, (0/−1) differs most: r²SCAN, HSE06 and DD-RSH-CAM put it 57%, 57% and 41% of the way up their gaps, and differ by 16% of the gap. These results aren't independent: the hybrids start from r²SCAN's structures and spins, or from each other's, and try no other charge, and r²SCAN takes HSE06's band edges.", "formation_energy_from_the_elements_in_mid_gap": {"about": "The guest comes from its element at 0 K, and any atom that it replaces returns to its own, so no compound limits their chemical potentials. The Fermi level is in the middle of HSE06's gap, and each method has its own lowest charge there. The elements have r²SCAN's structures and magnetic orders in each method, but for weak moments and moves worth under 0.05 eV, and any change that r²SCAN found in a larger supercell is added in each. Unless it's noted otherwise, the r²SCAN and rev-vdW-DF2 values are VASP's, shifted by our DFT code's difference from it on single points in r²SCAN. The HSE06 value comes from the same code and supercells as its levels, with no dispersion forces. The rev-vdW-DF2 value comes from single points in VASP on r²SCAN's structures and spins, at each charge within 0.5 eV of the lowest in r²SCAN. HSE06's and rev-vdW-DF2's formation energies haven't been checked against measurements. The charge in mid-gap is 0 in r²SCAN, 0 in HSE06, −1 in rev-vdW-DF2.", "r²SCAN": {"program": "VASP, shifted towards our DFT code", "charge": 0, "energy_eV": 2.21}, "HSE06": {"program": "our DFT code", "charge": 0, "energy_eV": 2.51, "by_charge_with_fermi_level_at_valence_band_top_eV": {"+1": 2.22, "0": 2.51, "−1": 2.93}}, "rev-vdW-DF2": {"program": "VASP, shifted towards our DFT code", "charge": -1, "energy_eV": 1.36}, "agreement": {"on_the_sign": "they agree", "spread_eV": 1.15, "spread_as_percent_of_the_mean_size": 57}}, "explaining_quantities": {"about": "These are for the first supercell, and the charges that came out stable, except those whose energy is only an estimate. Each functional relaxes from the last one's structure, and stops once it's predicted to gain under 8 meV more (16 in r²SCAN, after its first step), so distances may be a few hundredths of an Å off its own minimum, or still the last one's. One k-point can split bonds that should be equal, by as much as 6% for a soft centre in a narrow gap, and so a splitting of that size doesn't show a real distortion. A guest's move off its site may be false too. Orbitals are Kohn–Sham ones at the supercell's one k-point, which misses the band edges, and count from that functional's own valence-band top with no correction for the cell's charge, so they aren't transition levels. The nearest atoms needn't all be bonded.", "host_band_edges_on_r²SCAN's_structure_with_the_mean_potentials_aligned": {"r²SCAN": {"valence_band_top_eV": 0.0, "conduction_band_bottom_eV": 0.39}, "HSE06": {"valence_band_top_eV": -0.14, "conduction_band_bottom_eV": 0.62}}, "host_static_permittivity_in_r²SCAN_principal_values": [17.6, 17.6, 17.6], "r²SCAN": {"moments_and_shares": "within VASP's atomic spheres", "nearest_atoms_of_the_replaced_atom_Å": {"Ge": [2.45, 2.45, 2.46, 2.46]}, "by_charge": {"+1": {"nearest_atoms_Å": {"Ge": [2.52, 2.63, 2.64, 3.03]}, "guest_off_its_site_Å": 0.52, "largest_move_of_a_host_atom_Å": 0.29, "the_cell's_moment_μB": 0, "highest_filled_orbital": {"eV": -0.29, "percent_on_the_guest": 12}, "lowest_empty_orbital": {"eV": 0.46, "percent_on_the_guest": 7}}, "0": {"nearest_atoms_Å": {"Ge": [2.55, 2.57, 2.59, 3.12]}, "guest_off_its_site_Å": 0.98, "largest_move_of_a_host_atom_Å": 0.32, "the_cell's_moment_μB": 1, "moment_on_the_guest_μB": 0.04, "highest_filled_orbital": {"eV": 0.1, "percent_on_the_guest": 8}, "lowest_empty_orbital": {"eV": 0.43, "percent_on_the_guest": 8}}, "-1": {"nearest_atoms_Å": {"Ge": [2.39, 2.4, 3.1, 3.14]}, "guest_off_its_site_Å": 1.44, "largest_move_of_a_host_atom_Å": 0.57, "the_cell's_moment_μB": 0, "highest_filled_orbital": {"eV": -0.31, "percent_on_the_guest": 1}, "lowest_empty_orbital": {"eV": 0.47, "percent_on_the_guest": 4}}, "-2": {"is_settled": false, "nearest_atoms_Å": {"Ge": [2.4, 2.4, 3.05, 3.07]}, "guest_off_its_site_Å": 1.44, "largest_move_of_a_host_atom_Å": 0.6, "the_cell's_moment_μB": 1, "moment_on_the_guest_μB": 0.01, "highest_filled_orbital": {"eV": 0.31, "percent_on_the_guest": 4}, "lowest_empty_orbital": {"eV": 0.76, "percent_on_the_guest": 4}}}}, "HSE06": {"moments_and_shares": "Hirshfeld's and Voronoi's, in our DFT code", "nearest_atoms_of_the_replaced_atom_Å": {"Ge": [2.45, 2.45, 2.46, 2.46]}, "by_charge": {"+1": {"nearest_atoms_Å": {"Ge": [2.5, 2.64, 2.64, 3.03]}, "guest_off_its_site_Å": 0.49, "largest_move_of_a_host_atom_Å": 0.28, "the_cell's_moment_μB": 0, "highest_filled_orbital": {"eV": -0.19, "percent_on_the_guest": 11}, "lowest_empty_orbital": {"eV": 0.83, "percent_on_the_guest": 8}}, "0": {"nearest_atoms_Å": {"Ge": [2.54, 2.56, 2.59, 3.08]}, "guest_off_its_site_Å": 0.97, "largest_move_of_a_host_atom_Å": 0.35, "the_cell's_moment_μB": 1, "moment_on_the_guest_μB": 0.09, "highest_filled_orbital": {"eV": 0.1, "percent_on_the_guest": 9}, "lowest_empty_orbital": {"eV": 0.71, "percent_on_the_guest": 8}}, "-1": {"nearest_atoms_Å": {"Ge": [2.38, 2.39, 3.09, 3.12]}, "guest_off_its_site_Å": 1.43, "largest_move_of_a_host_atom_Å": 0.56, "the_cell's_moment_μB": 0, "highest_filled_orbital": {"eV": -0.39, "percent_on_the_guest": 1}, "lowest_empty_orbital": {"eV": 0.75, "percent_on_the_guest": 6}}}}, "DD-RSH-CAM": {"moments_and_shares": "Hirshfeld's and Voronoi's, in our DFT code", "nearest_atoms_of_the_replaced_atom_Å": {"Ge": [2.45, 2.45, 2.46, 2.46]}, "by_charge": {"+1": {"nearest_atoms_Å": {"Ge": [2.49, 2.63, 2.63, 3.01]}, "guest_off_its_site_Å": 0.49, "largest_move_of_a_host_atom_Å": 0.27, "the_cell's_moment_μB": 0, "highest_filled_orbital": {"eV": -0.26, "percent_on_the_guest": 11}, "lowest_empty_orbital": {"eV": 0.72, "percent_on_the_guest": 8}}, "0": {"nearest_atoms_Å": {"Ge": [2.53, 2.55, 2.58, 3.06]}, "guest_off_its_site_Å": 0.97, "largest_move_of_a_host_atom_Å": 0.38, "the_cell's_moment_μB": 1, "moment_on_the_guest_μB": 0.09, "highest_filled_orbital": {"eV": 0.05, "percent_on_the_guest": 8}, "lowest_empty_orbital": {"eV": 0.56, "percent_on_the_guest": 8}}, "-1": {"nearest_atoms_Å": {"Ge": [2.38, 2.38, 3.07, 3.11]}, "guest_off_its_site_Å": 1.44, "largest_move_of_a_host_atom_Å": 0.59, "the_cell's_moment_μB": 0, "highest_filled_orbital": {"eV": -0.35, "percent_on_the_guest": 1}, "lowest_empty_orbital": {"eV": 0.65, "percent_on_the_guest": 6}}}}}, "structure": {"host": {"relaxed_in": "r²SCAN", "relaxed_by": "our DFT code", "origin_choice": 2, "cell": {"a": 5.676}, "sites": [["Ge", "8a", 0.125, 0.125, 0.125]], "starting_structure": "a measured one from the Crystallography Open Database"}, "defect_in_r²SCAN": {"supercell_vectors_Å": [[8.515, -8.515, 0.0], [8.515, 0.0, 8.515], [0.0, -8.515, 8.515]], "the_16_nearest_atoms_from_the_guest_by_charge_Å": {"+1": [["Ge", 1.25, 1.25, -1.79], ["Ge", -1.89, 1.29, 1.31], ["Ge", 1.28, -1.89, 1.31], ["Ge", -1.76, -1.77, -1.71], ["Ge", 2.57, 2.57, -0.22], ["Ge", 2.56, -0.3, 2.61], ["Ge", -0.3, 2.56, 2.61], ["Ge", 2.53, -0.36, -3.1], ["Ge", -0.36, 2.53, -3.11], ["Ge", -3.19, 2.54, -0.28], ["Ge", 2.54, -3.2, -0.28], ["Ge", -3.17, -0.34, 2.6], ["Ge", -0.34, -3.18, 2.6], ["Ge", 3.96, 1.1, 1.15], ["Ge", 1.1, 3.96, 1.15], ["Ge", 1.09, 1.09, 4.0]], "0": [["Ge", -2.11, 1.09, 0.94], ["Ge", 1.1, -2.13, 0.93], ["Ge", 1.02, 1.01, -2.16], ["Ge", -1.73, -1.75, -1.92], ["Ge", -0.5, 2.38, 2.24], ["Ge", 2.39, -0.52, 2.23], ["Ge", 2.4, 2.38, -0.66], ["Ge", 0.89, 0.87, 3.58], ["Ge", 0.92, 3.74, 0.75], ["Ge", 3.75, 0.89, 0.75], ["Ge", -3.39, -0.56, 2.2], ["Ge", -0.54, -3.41, 2.2], ["Ge", -3.41, 2.32, -0.69], ["Ge", 2.33, -3.43, -0.68], ["Ge", -0.57, 2.3, -3.49], ["Ge", 2.31, -0.58, -3.49]], "-1": [["Ge", 1.64, -1.71, 0.28], ["Ge", -1.72, 1.64, 0.27], ["Ge", 0.99, 0.99, -2.77], ["Ge", -1.07, -1.06, -2.76], ["Ge", 2.92, -0.03, 1.5], ["Ge", -0.04, 2.93, 1.49], ["Ge", -0.05, -2.99, 1.49], ["Ge", -3.0, -0.04, 1.49], ["Ge", 1.37, 1.38, 2.8], ["Ge", -1.45, -1.44, 2.81], ["Ge", 2.63, 2.64, -1.58], ["Ge", -2.72, -2.71, -1.59], ["Ge", -0.04, -0.03, 4.24], ["Ge", 2.84, -2.92, -1.47], ["Ge", -2.92, 2.85, -1.47], ["Ge", 4.17, 1.39, -0.09]], "-2, not settled": [["Ge", 1.66, -1.71, 0.23], ["Ge", -1.71, 1.67, 0.23], ["Ge", 0.99, 1.0, -2.71], ["Ge", -1.05, -1.03, -2.69], ["Ge", 2.93, -0.04, 1.49], ["Ge", -0.04, 2.94, 1.49], ["Ge", -0.02, -2.97, 1.48], ["Ge", -2.98, 0.0, 1.48], ["Ge", 1.38, 1.39, 2.78], ["Ge", -1.44, -1.43, 2.78], ["Ge", 2.64, 2.65, -1.59], ["Ge", -2.7, -2.69, -1.59], ["Ge", -0.03, -0.02, 4.23], ["Ge", 2.86, -2.9, -1.48], ["Ge", -2.91, 2.87, -1.48], ["Ge", 4.18, 1.39, -0.08]]}}}, "notes": {"on all the methods": ["Charges from +3 to −3 were calculated, in a supercell of 54 atoms whose images lie 12.0 Å apart. There, at one mean-value k-point, away from Γ, VASP relaxed 94 defect structures with PBEsol, and then, with r²SCAN, the best at each charge that the defect held. A relaxation stops, often at its first step in the second functional, once it is predicted to gain under 4 meV more in the first or 8 meV in the second (16 after its first step), and that gain is counted. One that runs out of steps may have up to 50 meV left. The size correction (after Kumagai and Oba) uses a static permittivity of 17.6. Across a direct gap of only 0.35 eV that permittivity may be too large, and so the correction too small. Of the structures in PBEsol, 60 began from random distortions, at charges of +1, 0, −1, −2 and −3, and six of these came to no usable end. Where PBEsol left other forms near the best there, the lowest few were relaxed in r²SCAN too. Next, six in PBEsol began from the best structure of a nearby charge. Of the forms from PBEsol, the best with the guest on its site was also relaxed in r²SCAN, however high it lay, at +1. That stage found no clearly lower state that is counted. Since the first supercell's size can decide between close structures, six more of them, at charges of +1, 0 and −1, were relaxed in r²SCAN in a larger one too. No clearly lower state came of that.", "Only the nearest neighbours are listed, so longer bonds may be left out.", "Every value leaves out spin–orbit coupling, which in r²SCAN narrows the host's gap by 0.09 eV (26%).", "The host was relaxed with its symmetry kept. On a coarser k-mesh that both codes took, VASP's gap with the supercell's PAW files differs from our DFT code's in HSE06 by −0.033 eV (−4.3%), and in DD-RSH-CAM by −0.028 eV (−4.0%).", "DD-RSH-CAM's share of exact exchange comes from the electronic permittivity in r²SCAN, and wasn't made self-consistent. Fitted to the screening in the random-phase approximation on r²SCAN's bands, its inverse range is 1.20 Å⁻¹.", "On r²SCAN's lattice Ge's conduction-band bottom lies at Γ in r²SCAN, and in HSE06 the valleys at Γ and L are level to within 0.01 eV. A shallow donor's estimate takes the mass at Γ, which is much lighter, so it is too shallow.", "The search can still miss a lower structure. In 91 settled defects of a random sample, twelve further random starting structures at each charge that they held lowered the least energy at some Fermi level by over 0.1 eV in 11, in r²SCAN's first supercell. The median of those falls was 0.4 eV (17% of the gap), and the largest 1.9 eV. Counting unstable charges too, 27 of 424 states fell by over 0.1 eV. This record's values include no such further random structures.", "To scale any error here, 0.1 eV is 13% of this crystal's gap in HSE06. The tests and other runs of ours that the methods' notes cite mostly used earlier builds of the programs."], "on r²SCAN": ["Aligned by the mean electrostatic potential, HSE06's valence-band top lies 0.14 eV below r²SCAN's, and its conduction-band bottom 0.23 eV above r²SCAN's, whose gap is 0.39 eV with the supercell's settings. Unless it is said below, a deep level stays put while those edges move, so its depth changes by that edge's shift.", "With r²SCAN, VASP also relaxed the states that are stable or nearly so in a larger supercell, of 128 atoms whose images lie 16.1 Å apart, and corrected them likewise. That changed their energies by +0.33 eV at +1, +0.26 eV at 0, +0.88 eV at −1, +0.87 eV at −2 and +0.89 eV at −3. In that cell they and the perfect crystal were last relaxed with four k-points in place of one, which by itself changed their energies by up to 0.48 eV. The results include those changes, while the structures and the relaxation that follows a capture are the first cell's. Any other charge takes the change of the nearest one that was repeated. Counting from the valence-band top, the first cell alone gave (+1/−1) at 0.07 eV; (−1/−2) at 0.75 eV. Not all of that is settled. A still larger cell might move (+1/0), (0/−1) and the formation energy by up to as much again, either way.", "At a charge of +1, it has 4 Ge at 2.52 to 3.03 Å, where Ge had 4 Ge at 2.46 Å, and lies 0.5 Å off the site. At a charge of 0, with one unpaired electron and 73% of the atoms' spin on four Ge and one Cl, it has 3 Ge at 2.55 to 2.59 Å, where Ge had 4 Ge at 2.46 Å (of which 1 Ge is now 3.12 Å away), and lies 1.0 Å off the site. At a charge of −1, it has 2 Ge at 2.39 Å, where Ge had 4 Ge at 2.46 Å (of which 2 Ge are now 3.10 to 3.14 Å away), and lies 1.4 Å off the site. At a charge of −2, with one unpaired electron and 60% of the atoms' spin on two Ge, it has 2 Ge at 2.40 Å, where Ge had 4 Ge at 2.46 Å (of which 2 Ge are now 3.06 Å away), and lies 1.4 Å off the site.", "At a charge of −3 it or the atoms near it can rearrange, but the best such structure that was found misses being stable by 0.26 eV where it comes nearest: it has 2 Ge at 2.34 to 2.51 Å, where Ge had 4 Ge at 2.46 Å (of which 2 Ge are now 3.06 Å away), and lies 1.5 Å off the site, and one Ge atom has moved 0.9 Å away from the defect's site.", "At a charge of −1 the defect can capture a hole from the valence-band top, which frees 0.43 eV. Its luminescence isn't settled, since with the atoms held the charge of 0 didn't stay on the defect, so these numbers are only for information. The relaxation is −0.09 eV within the cell, and −0.09 eV with the correction for its size, which would put the emission's peak at 0.52 eV.", "At a charge of −2 the last electron lies on the host, is repelled by the defect, and is bound by less than the conduction-band bottom moves from r²SCAN to HSE06, so that charge isn't counted. Whether a charge more negative than −1 is stable isn't known, since that turns on an energy that this method can't give.", "These numbers aren't settled, and are only for information. With the Fermi level at the valence-band top, the formation energy came out at 4.75 eV at a charge of −2 and 5.78 eV at −3. Counted from the valence-band top, the runs put the level (−1/−2) at 0.75 eV.", "Cl₂ is taken as no richer than at 1000 K and 1 bar, and all else is at 0 K.", "The charge 0 is stable by only 0.09 eV, which is within this method's error, so it may not be stable at all.", "The chemical potentials rest on energies at 0 K in r²SCAN, by our DFT code, of the elements, the host and any competing phases, each relaxed within its symmetry and searched for lower magnetic states in small cells. Those phases were picked from lists of known and predicted crystals by earlier calculations and learned potentials' estimates, so one may have been missed. Unmeasured cells that seem to be only the host with a little of the guest weren't counted.", "The potentials depend on a compound that is made of molecules, and is counted as a solid at 0 K. If it's a gas in a real growth, the defect's cost could differ by an eV or more.", "At a charge of −1, −2 and −3 the larger supercell changed the energy by far more than is usual, so the two cells may have relaxed to different structures, and the energies and levels there are less sure."], "on HSE06": ["Our DFT code then relaxed the perfect cell and five of the defect's structures in HSE06, on the same lattice. The perfect cell's atoms hardly moved. The valence-band top is the perfect cell's highest level, moved by HSE06's step from its k-point to the true top, and the gap of 0.8 eV is HSE06's by our DFT code.", "At each structure's end our DFT code searched for a lower electronic state, with the net spin free. The atoms were held in that search, so it can miss a state that is lower only once they have moved. For the states that count it found none more than 0.03 eV lower.", "With r²SCAN, VASP also relaxed the states that are stable or nearly so in a larger supercell, of 128 atoms whose images lie 16.1 Å apart, and corrected them likewise. That changed their energies by +0.33 eV at +1, +0.26 eV at 0, +0.88 eV at −1, +0.87 eV at −2 and +0.89 eV at −3. In that cell they and the perfect crystal were last relaxed with four k-points in place of one, which by itself changed their energies by up to 0.48 eV. HSE06 wasn't run in that cell, and its energies at those charges are given the same changes. A still larger cell might move a level by up to as much again, either way. Any other charge takes the change of the nearest one that was repeated.", "As the Fermi level rises through the gap, the defect's charge goes from +1 to 0, then −1. (+1/0) lies 0.28 eV above the valence-band top and 0.47 eV below the conduction-band bottom. (0/−1) lies 0.43 eV above the valence-band top and 0.33 eV below the conduction-band bottom.", "Counting from the valence-band top, the study from r²SCAN's energies, in the same gap, has (+1/0) at 0.25 eV; (0/−1) at 0.43 eV; (−1/−2) at 0.75 eV. Not all of that study's levels are settled.", "At a charge of +1, it has 4 Ge at 2.50 to 3.03 Å, where Ge had 4 Ge at 2.46 Å, and lies 0.5 Å off the site. At a charge of 0, with one unpaired electron and 64% of the atoms' spin on four Ge and one Cl, it has 4 Ge at 2.54 to 3.08 Å, where Ge had 4 Ge at 2.46 Å, and lies 1.0 Å off the site. At a charge of −1, it has 2 Ge at 2.38 Å, where Ge had 4 Ge at 2.46 Å (of which 2 Ge are now 3.09 to 3.12 Å away), and lies 1.4 Å off the site.", "At a charge of −3 it can rearrange, but the best such structure that was found misses being stable by 0.25 eV where it comes nearest: it has 2 Ge at 2.32 to 2.50 Å, where Ge had 4 Ge at 2.46 Å (of which 2 Ge are now 3.04 Å away), and lies 1.5 Å off the site, and 2 Ge atoms have moved 0.6 to 0.8 Å off their sites.", "The defect's own relaxation in HSE06 gained 0.01 eV at +1, 0.01 eV at 0, 0.02 eV at −1, 0.02 eV at −2 and 0.02 eV at −3.", "At a charge of −1 the defect can capture a hole from the valence-band top, which frees 0.43 eV. Its luminescence isn't settled, since with the atoms held the charge of 0 didn't stay on the defect, so these numbers are only for information. The atoms then move, by 10.5 amu^½ Å in mass-weighted distance, and give 0.01 eV to phonons, so the emission peaks at 0.41 eV. They relax too little within the cell for the phonons' energy to be told from noise, but by a classical estimate the band is 0.07 eV wide at half its height at 300 K. As it came, that energy is 59 meV, for a Huang–Rhys factor of 0.3, which is only for information. The two states' parabolas cross 2.8 eV up, which is the classical barrier to capture without light. Any error in HSE06's gap passes into these energies.", "The charge 0 is stable by only 0.07 eV, which is within this method's error, so it may not be stable at all.", "At a charge of −1, −2 and −3 the larger supercell changed the energy by far more than is usual, so the two cells may have relaxed to different structures, and the energies and levels there are less sure."], "on DD-RSH-CAM": ["Our DFT code then relaxed the perfect cell and five of the defect's structures in DD-RSH-CAM, on the same lattice. The perfect cell's atoms hardly moved. The valence-band top is the perfect cell's highest level, moved by DD-RSH-CAM's step from its k-point to the true top, and the gap of 0.7 eV is DD-RSH-CAM's by our DFT code. DD-RSH-CAM's share of exact exchange falls from 100% at short range to 6% at long range, which is the inverse of the crystal's electronic permittivity, and is half way between at 0.4 Å.", "At each structure's end our DFT code searched for a lower electronic state, with the net spin free. The atoms were held in that search, so it can miss a state that is lower only once they have moved. For the states that count it found none more than 0.03 eV lower.", "With r²SCAN, VASP also relaxed the states that are stable or nearly so in a larger supercell, of 128 atoms whose images lie 16.1 Å apart, and corrected them likewise. That changed their energies by +0.33 eV at +1, +0.26 eV at 0, +0.88 eV at −1, +0.87 eV at −2 and +0.89 eV at −3. In that cell they and the perfect crystal were last relaxed with four k-points in place of one, which by itself changed their energies by up to 0.48 eV. DD-RSH-CAM wasn't run in that cell, and its energies at those charges are given the same changes. A still larger cell might move a level by up to as much again, either way. Any other charge takes the change of the nearest one that was repeated.", "As the Fermi level rises through the gap, the defect's charge goes from +1 to 0, then −1. (+1/0) lies 0.21 eV above the valence-band top and 0.50 eV below the conduction-band bottom. (0/−1) lies 0.29 eV above the valence-band top and 0.42 eV below the conduction-band bottom.", "Counting from the valence-band top, the study from r²SCAN's energies, in HSE06's gap of 0.8 eV, has (+1/0) at 0.25 eV; (0/−1) at 0.43 eV; (−1/−2) at 0.75 eV. That puts (+1/0) 0.51 eV, (0/−1) 0.33 eV and (−1/−2) 0.01 eV below HSE06's conduction-band bottom. Not all of that study's levels are settled.", "At a charge of +1, it has 4 Ge at 2.49 to 3.01 Å, where Ge had 4 Ge at 2.46 Å, and lies 0.5 Å off the site. At a charge of 0, with one unpaired electron and 62% of the atoms' spin on four Ge and one Cl, it has 4 Ge at 2.53 to 3.06 Å, where Ge had 4 Ge at 2.46 Å, and lies 1.0 Å off the site. At a charge of −1, it has 2 Ge at 2.38 Å, where Ge had 4 Ge at 2.46 Å (of which 2 Ge are now 3.07 to 3.11 Å away), and lies 1.4 Å off the site.", "At a charge of −3 it can rearrange, but the best such structure that was found misses being stable by 0.15 eV where it comes nearest: it has 2 Ge at 2.33 to 2.50 Å, where Ge had 4 Ge at 2.46 Å (of which 2 Ge are now 3.03 Å away), and lies 1.5 Å off the site, and 3 Ge atoms have moved 0.6 to 0.8 Å off their sites.", "The defect's own relaxation in DD-RSH-CAM gained 0.01 eV at +1, 0.01 eV at 0, 0.02 eV at −1, 0.03 eV at −2 and 0.02 eV at −3.", "At a charge of 0 the defect can capture an electron from the conduction-band bottom, which frees 0.42 eV. The atoms then move, by 10.6 amu^½ Å in mass-weighted distance, and give 0.91 eV to phonons. Of that relaxation, 0.02 eV is the correction for the cell's size. The motion and its forces are only those within the cell. By the forces that set off that motion, the phonons' mean energy is 7 meV. Any error in DD-RSH-CAM's gap passes into these energies. This hybrid's light, as it's calculated here, wasn't checked against measurement. In r²SCAN a larger supercell with four k-points makes the relaxation energy 72% lower. With those four the defect's level is a partly filled band, which can hide a real Jahn–Teller distortion, so that cell's value may itself be too low. Neither cell's value is known to be right. This capture's own is the first cell's, so it and the distance, Huang–Rhys factor, barrier and emission that go with it can't be trusted. The zero-phonon line doesn't depend on it.", "The charge 0 is stable by only 0.04 eV, which is within this method's error, so it may not be stable at all.", "At a charge of −1, −2 and −3 the larger supercell changed the energy by far more than is usual, so the two cells may have relaxed to different structures, and the energies and levels there are less sure. The capture's numbers may then be far off, since its energy includes that change, and its relaxation is the first cell's."]}, "run_times": ["HSE06 single point, with a search for lower states, in our DFT code (54 atoms): 13 s on one H100.", "HSE06 relaxation, with a search for lower states, in our DFT code, 3 runs (54 atoms): 10 to 15 s each on one H100.", "HSE06 band edges of the host in our DFT code (2 atoms): 6 s on 16 vCPUs (AMD EPYC).", "HSE06 relaxation, with a search for lower states, in our DFT code, 3 runs (54 atoms): 15 to 34 s each on one H200.", "DD-RSH-CAM single point, with a search for lower states, in our DFT code (54 atoms): 25 s on one H100.", "DD-RSH-CAM relaxation, with a search for lower states, in our DFT code, 3 runs (54 atoms): 16 to 39 s each on one H200.", "DD-RSH-CAM band edges of the host in our DFT code (2 atoms): 6 s on 16 vCPUs (AMD EPYC).", "DD-RSH-CAM relaxation, with a search for lower states, in our DFT code, 3 runs (54 atoms): 22 to 34 s each on one H100.", "HSE06 single point, with a search for lower states, in our DFT code (54 atoms): 13 s on one H200.", "DD-RSH-CAM single point, with a search for lower states, in our DFT code (54 atoms): 14 s on one H200.", "HSE06 single point of a reference in our DFT code, 2 runs (2 atoms): 5 to 22 s each on 8 vCPUs (AMD EPYC).", "r²SCAN single point, with a search for lower states, in our DFT code, 5 runs (54 atoms): 27 to 121 s each on 8 vCPUs (AMD EPYC, Intel Xeon).", "r²SCAN single point of a reference in our DFT code, 2 runs (2 atoms): 4 s each on 8 vCPUs (AMD EPYC).", "G₀W₀ of the host in our DFT code (2 atoms): 5 s on 16 vCPUs (AMD EPYC).", "G₀W₀ of a doped supercell in our DFT code, 2 runs (54 atoms): 137 to 170 s each on 16 vCPUs (AMD EPYC)."]}